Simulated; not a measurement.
{"formula": "Mg2MnF6", "space_group": "P-31m", "property": "effective masses", "method": {"name": "r²SCAN+U without spin–orbit coupling or phonons, as the bare bands' conductivity masses, averaged over each edge's carriers at 300 K", "program": "The DFT code and BoltzTraP2 26.3.1"}, "notes": ["A carrier's mass is the harmonic mean over directions.", "The distance to the next band is the least at one k-point, among the states within 0.1 eV of the edge.", "The moments are held in their order, which a real crystal may have lost at 300 K. Another order, even of nearly the same energy, can halve or double a heavy mass.", "Values are capped at 50 mₑ. A heavier mass is only rough, and the interpolation's noise can make it far too light.", "These masses can depend strongly on the U, and with the same U two codes differed by a quarter in one of our tests. Real carriers in such a crystal may hop as small polarons, which are left out.", "The remaining notes are on the crystal's structure and ground state.", "In our tests on five chlorides and bromides, the gap in r²SCAN with a U was up to 1.5 eV too narrow. We have tested no fluoride, whose gap may be several eV too narrow.", "r²SCAN+U can choose the wrong magnetic order, or give one to a crystal that really has none."], "caution": "Some of these results are doubtful; see the notes after them.", "structure": {"cell": {"a": 5.127, "c": 4.545}, "sites": [["Mg", "2c", "1/3", "2/3", 0], ["Mn", "1b", 0, 0, 0.5], ["F", "6k", 0.3454, 0, 0.2315]], "relaxed_in": "r²SCAN+U (U = 1.7 eV on Mn)", "starting_structure": "a calculated one from the Alexandria database"}, "values": {"electron_mass_mₑ": 0.56, "electron_masses_by_direction_mₑ": {"in the ab plane": 0.54, "along c": 0.6}, "electron_density_of_states_mass_mₑ": 0.55, "effective_density_of_conduction_states_at_300_K_per_cm3": 1e+19, "distance_to_the_next_conduction_band_of_its_spin_eV": 1.05, "hole_mass_mₑ": "over 50", "hole_masses_by_direction_mₑ": {"in the ab plane": "over 50", "along c": "over 50"}, "hole_density_of_states_mass_mₑ": "over 50", "distance_to_the_next_valence_band_of_its_spin_eV": 0.0}, "ground_state": {"method": "r²SCAN+U", "program": "dft", "energy_above_hull_meV_per_atom": 23, "magnetic_order": "antiferromagnetic", "kind_of_order_is_decided_in_this_method": false}, "notes_on_the_results": {"notes": ["Holes: 200 mₑ in the ab plane and 800 along c, with a harmonic mean of 270. Their density-of-states mass, with all bands and valleys, is 61 mₑ. Two bands of one spin meet at the edge.", "The magnetic cell is twice as large as the crystal's primitive cell. That folds the bands, so the next band can be the same one, brought from another wavevector.", "The remaining notes are on the crystal's structure and ground state.", "The magnetic order is undecided, since the lowest states are too close to rank with confidence.", "The gap depends on the order: in r²SCAN+U and on the same k-points, another state, with a net moment of 5.0 μB per formula unit, has a gap that is 0.42 eV narrower."], "on_the_method": {"known_error": "We have no test on magnets or on bands as narrow as its holes', whose masses depend strongly on the functional and the U, and whose real carriers often hop as small polarons."}}, "run_times": {"this_property": ["r²SCAN+U single point with band energies, 5 runs (18 atoms, 256 k-points, spin-polarised): from 8 s (bands at 29 k-points) to 38 s (bands at 320 k-points) on 16 vCPUs, summing to 1.7 min.", "BoltzTraP2, band interpolation and Boltzmann transport (18 atoms, 6 bands, 98 irreducible k-points): 7 s on 4 vCPUs (AMD EPYC).", "Together these used 27 vCPU-minutes."]}}